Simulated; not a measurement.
{"formula": "ZnIrF6", "space_group": "R-3", "property": "electronic permittivity and Born charges", "method": {"name": "HSE06 perturbation theory, with the ions held, on the structure from r²SCAN, in its magnetic order", "program": "dft", "known_error": "In our tests of HSE06 on 15 magnetic insulators, beside four in which it gave no value or didn't finish, the electronic permittivity was typically 6% from the measured one, and no crystal's mean error was much over 10%, except in two compounds of Eu, whose values were 20 and 51% too high, but no tested crystal had a moment on a 4d or 5d metal."}, "notes": ["The indices and the reflectance, at normal incidence, hold well below the gap and above the vibrations, and the polarisability is by Clausius and Mossotti's relation. A single permittivity is a mean over directions, and the single index and the reflectance follow from the mean electronic permittivity. The principal indices are listed lowest first, and the birefringence is their spread.", "Tensors have x along a and y in the plane of a and b, and a Born tensor is that of the atom at its site's listed position, with a row for each direction of the field.", "The structure's stability wasn't tested in HSE06.", "The values leave out spin–orbit coupling.", "The remaining notes are on the crystal's structure and ground state.", "With spin–orbit coupling a gap in r²SCAN is usually too narrow, so it needn't be nearer the real one than the gap without.", "The magnetic orders were compared without spin–orbit coupling, which is strong on Ir, and can change which is lowest.", "r²SCAN can choose the wrong magnetic order, or give one to a crystal that really has none."], "caution": "Some of these results are doubtful; see the notes after them.", "values": {"electronic_permittivity": 2.67, "refractive_index": 1.63, "principal_refractive_indices": [1.624, 1.624, 1.651], "birefringence": 0.026, "reflectance_below_the_gap": 0.058, "electronic_polarisability_Å3_per_formula_unit": 8.47, "electronic_permittivity_tensor": [[2.64, 0, 0], [0, 2.64, 0], [0, 0, 2.72]], "born_charges_e": [{"site": "Zn", "mean": 2.68, "tensor": [[2.58, -0.47, 0], [0.47, 2.58, 0], [0, 0, 2.89]]}, {"site": "Ir", "mean": 3.71, "tensor": [[3.67, 0.33, 0], [-0.33, 3.67, 0], [0, 0, 3.79]]}, {"site": "F", "mean": -1.06, "tensor": [[-1.05, -0.49, 0.59], [-0.54, -1.03, 0.54], [0.59, 0.54, -1.11]]}]}, "structure": {"cell": {"a": 4.993, "c": 13.801}, "sites": [["Zn", "3a", 0, 0, 0], ["Ir", "3b", 0, 0, 0.5], ["F", "18f", 0.0097, 0.3592, 0.2491]], "relaxed_in": "r²SCAN", "starting_structure": "a calculated one, made by putting other elements into a structure from the Materials Project or the Crystallography Open Database and relaxing it with the learned potential PET-OMat"}, "ground_state": {"method": "r²SCAN", "program": "dft", "energy_above_hull_meV_per_atom": 0, "magnetic_order": "ferromagnetic", "kind_of_order_is_decided_in_this_method": false}, "notes_on_the_results": {"notes": ["Where the gap without exact exchange is narrow or closed, as it is here, HSE06's electronic permittivity can be far off.", "The remaining notes are on the crystal's structure and ground state.", "The magnetic order is undecided, since the lowest states are too close to rank with confidence.", "Without a U, the gap in r²SCAN of a compound with moments on an open d shell can be several times too narrow.", "Spin–orbit coupling takes the ground state's largest spin moment from 0.52 to 0.30 μB."]}, "run_times": {"this_property": ["HSE06 single point (8 atoms, 98 k-points, spin-polarised): 32 s on 16 vCPUs (AMD EPYC).", "HSE06 DFPT permittivity and Born charges with their ground state (8 atoms, 98 k-points, further k-points of its own for the field's response, spin-polarised): 3.5 min on 16 vCPUs (AMD EPYC).", "Together these used 65 vCPU-minutes."]}}